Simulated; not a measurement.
{"molecule": "V(OiPr)", "what": "How isopropoxovanadium ionises, takes up an electron and breaks into ions, in the gas", "formula": "C3H7OV", "ligands": {"OiPr": "isopropoxo"}, "about": "Each species is calculated as one molecule in vacuum, in its lowest form found. Molecules are chosen to fill series, and some have never been made.", "series": ["The ions of M(OiPr), in the gas", "The ions of VX, in the gas", "The ions of V(OiPr)ₙ, in the gas", "Ions by the loss of OiPr from M(OiPr), in the gas", "Ions by the loss of X from VX, in the gas", "Ions by the loss of OiPr from V(OiPr)ₙ, in the gas"], "method": {"program": "PySCF 2.15.1, with density fitting. Our own code converges most of its orbitals, by direct minimisation, moves the atoms, and does some of its sums in a faster order.", "structures": "Relaxed in ωB97X-D3(BJ) and def2-TZVP (def2-SVP on C and H past 12 atoms), with core potentials beyond Kr, and with diffuse s and p functions for an anion. Differences of its forces gave the harmonic vibrations. Hirshfeld's charges and spins rest on spherical, spin-restricted Hartree–Fock atoms in their ground configurations, with fractional fillings.", "search": "A neutral's shapes, conformers and spins were searched with the learned potential OrbMol-v2, and then with DFT. Each ion was relaxed in its likely spins, first in def2-SVP, from the neutral's structure, from forms that the potential proposed and, with up to 8 atoms, from stretched and bent ones. It's the lowest form that any start reached, even if its bonds changed. Other isomers weren't searched for, and may lie lower.", "energies": "Differences of single points on those structures, with all electrons and scalar relativity (X2C), in x2c-TZVPPall with diffuse s, p and d functions (on H, x2c-TZVPall with a diffuse s). Each electronic state is the lowest found in ωB97X-D3(BJ), and the other methods start from it. Open shells are unrestricted, and so is a singlet where that was found to lower it. The main method is ωB97M-V, whose VV10 term is added after convergence, and B2GP-PLYP is a double hybrid. Each species has the spin that is lowest in ωB97M-V, unless all three other functionals put another lower. PBE0, and r²SCAN more so, tend to spread a hole or an extra electron too widely, which makes such ions too stable. An anion counts only if it holds its electron, in ωB97M-V and at its own structure, since the energy of one that doesn't depends on the basis.", "CCSD(T)": "On BHandHLYP's determinant of the same state, in x2c-QZVPPall with diffuse s to f functions (on H, x2c-TZVPPall with diffuse s and p). The empty orbitals are cut to the natural ones with fillings over about 10⁻⁴, and MP2 adds the rest. The valence is correlated, with the outer core of groups 1 to 12 and the filled d shell of groups 13 and 14. It isn't extrapolated to a complete basis.", "shared_terms": "Every method's value includes the same spin–orbit shift, from two-component X2C with Boettger's screening, in a split-valence basis, with 30% exact and 70% non-collinear Slater exchange, whose spin part is scaled where a transition metal's spin would otherwise change. In tests that scaling itself lowered a state by up to 0.14 eV (2% of an ionisation energy), and which states had it isn't recorded. The shift can also miss much of a degenerate level's lowering, which matters most in small radicals of heavy metals. Adiabatic values and thresholds are for 0 K, with the same unscaled zero-point energies. Vertical ones have none. An affinity is positive where the anion lies below the neutral.", "neutrals_whose_search_was_refined_in_PBE0-D3(BJ)_in_dft": ["OiPr"]}, "checks_against_measurements": ["On 24 measured vertical ionisation energies of transition metals' compounds (d⁰ and d¹⁰ halides and oxides, metallocenes and two carbonyls), ωB97M-V is off by a mean of 0.22 eV (2.3%), which passes the limit of 5% that was set beforehand, as do its trends. It had no case like this one, so this counts as unchecked.", "On 23 measured adiabatic ionisation energies of transition metals' compounds (small oxides, carbonyls, Cp compounds and three monofluorides), ωB97M-V is off by a mean of 0.22 eV (2.9%), which passes the limit of 5% that was set beforehand, as do its trends. It had no case like this one, so this counts as unchecked.", "On 36 measured adiabatic electron affinities of transition metals' compounds (mostly oxides and carbonyls, with only two halides), ωB97M-V is off by a mean of 0.20 eV (9.8%), which passes the limit of 12% that was set beforehand, as do its trends. It had no case like this one, so this counts as unchecked.", "On 14 measured vertical detachment energies (two thirds of them of metal halides' closed-shell anions), ωB97M-V is off by a mean of 0.13 eV (2.7%), but that is too few to judge. It gave no value for 1 more. Its mean signed error is -2.0%, and its largest is 0.22 eV. Its differences between related molecules are 17% off, and 5 of the 5 that are clearly not zero have the right sign. The other methods' mean errors are PBE0-D3(BJ) 11.1% on 14, r²SCAN-D4 15.0% on 14, B2GP-PLYP-D3(BJ) 5.4% on 14, CCSD(T) 1.2% on 14.", "On 16 measured thresholds of dissociative ionisation (of halomethanes, three hydrides and three carbonyls), ωB97M-V is off by a mean of 0.25 eV (2.1%), which passes the limit of 3% that was set beforehand, as do its trends. It had no case like this one, so this counts as unchecked.", "Vertical affinities and the other thresholds have no check of their own."], "check_of_the_search": "120 of these molecules, of up to 25 atoms, were drawn at random and calculated again from other starts, with twice the search. Of 63 main-group ones, 59 kept their ionisation energies and adiabatic affinity within 0.05 eV (about 0.5% of an ionisation energy), and in 1 a value changed by over 0.2 eV or only one search found the ion. Of 57 with a transition metal, 54 kept their ionisation energies and adiabatic affinity within 0.05 eV (about 0.5% of an ionisation energy), and in none a value changed by over 0.2 eV or only one search found the ion.", "check_in_a_second_code": "Psi4 1.11 repeated ωB97M-V's single points for 56 small molecules drawn at random, from its own first guess and with no search for the electronic state. Of 99 adiabatic ionisation energies and affinities, 88 agree within 0.02 eV (about 0.2% of an ionisation energy, or 1% of an affinity), and 9 differ by over 0.1 eV. In 8 of those Psi4's total energies are the higher, as they would be if it stopped in a higher state. The median difference is 0.3 meV. ", "doubts": ["Some of these results are doubtful; see the notes after them."], "ionisation": {"vertical_ionisation_energy": {"eV": {"ωB97M-V": 6.48, "PBE0-D3(BJ)": 6.59, "r²SCAN-D4": 6.61, "B2GP-PLYP-D3(BJ)": 6.46, "CCSD(T)": 6.55}, "agreement": "They agree on its sign, and span 0.15 eV (2% of ωB97M-V's).", "of_which_eV": {"spin–orbit": 0.0}}, "adiabatic_ionisation_energy": {"eV": {"ωB97M-V": 6.28, "PBE0-D3(BJ)": 6.34, "r²SCAN-D4": 6.33, "B2GP-PLYP-D3(BJ)": 6.21, "CCSD(T)": 6.24}, "agreement": "They agree on its sign, and span 0.13 eV (2% of ωB97M-V's).", "of_which_eV": {"zero-point": 0.01, "spin–orbit": 0.0}}, "the_ion's_relaxation_from_the_neutral's_structure_in_ωB97M-V_eV": -0.21, "the_orbital_that_is_emptied_in_ωB97M-V": {"percent_on": {"V 4s": 66, "V 3d": 24, "beyond the free atoms' filled and partly filled shells": 7}, "rms_radius_Å": 1.8, "without_that_electron_it_is_a": "quartet"}}, "attachment": {"vertical_electron_affinity": {"eV": {"ωB97M-V": 0.69, "PBE0-D3(BJ)": 0.49, "r²SCAN-D4": 0.44, "B2GP-PLYP-D3(BJ)": 0.6, "CCSD(T)": 0.77}, "agreement": "They agree on its sign, and span 0.33 eV (48% of ωB97M-V's).", "of_which_eV": {"spin–orbit": 0.0}}, "adiabatic_electron_affinity": {"eV": {"ωB97M-V": 0.79, "PBE0-D3(BJ)": 0.57, "r²SCAN-D4": 0.51, "B2GP-PLYP-D3(BJ)": 0.72, "CCSD(T)": 0.87}, "agreement": "They agree on its sign, and span 0.36 eV (46% of ωB97M-V's).", "of_which_eV": {"zero-point": 0.02, "spin–orbit": 0.0}}, "anion's_vertical_detachment_energy": {"eV": {"ωB97M-V": 0.82, "PBE0-D3(BJ)": 0.61, "r²SCAN-D4": 0.55, "B2GP-PLYP-D3(BJ)": 0.75, "CCSD(T)": 0.92}, "agreement": "They agree on its sign, and span 0.37 eV (45% of ωB97M-V's).", "of_which_eV": {"spin–orbit": 0.0}}, "the_ion's_relaxation_from_the_neutral's_structure_in_ωB97M-V_eV": -0.09, "the_extra_electron's_orbital_in_the_relaxed_anion_in_ωB97M-V": {"percent_on": {"V 4s": 78, "beyond the free atoms' filled and partly filled shells": 18}, "rms_radius_Å": 2.6, "without_that_electron_it_is_a": "quintet"}}, "breaking": {"a_threshold_is": "The least energy that an electron has to bring, for two parts at rest in their lowest forms. An ion can appear later than that, since no barrier or rate of breaking is calculated, and attachment happens only at the molecule's resonances, which aren't calculated either. A negative threshold means that the step gives out energy. To break a bond into neutrals or an ion pair, an electron usually has to excite the molecule first, which can take several eV more than the energy given. Only the breaks that are listed were calculated, and another, such as one within a ligand or the loss of H2 or HX, may need less.", "breaks": [{"parts": [{"species": "V", "name": "vanadium atom", "spins": {"V": "quartet", "V⁺": "quintet", "V⁻": "quintet"}, "in_ωB97M-V_eV": {"adiabatic ionisation energy": 6.62, "adiabatic electron affinity": 0.45}}, {"species": "OiPr", "name": "isopropoxyl radical", "spins": {"OiPr": "doublet", "OiPr⁺": "singlet", "OiPr⁻": "singlet"}, "in_ωB97M-V_eV": {"adiabatic ionisation energy, to OiPr⁺ (rearranged)": 5.56, "adiabatic electron affinity": 1.72}, "notes": ["OiPr⁺ has 1 stretched or broken C–H bond (1.89 Å) and 1 new O–H contact at a bonding distance (0.98 Å).", "In the search's def2-SVP, the lowest form with the neutral's bonds is a triplet 4.2 eV higher, which may not be a minimum."]}], "thresholds": [{"bond dissociation energy at 0 K": "V(OiPr) → V + OiPr", "eV": {"ωB97M-V": 3.78, "PBE0-D3(BJ)": 4.2, "r²SCAN-D4": 4.44, "B2GP-PLYP-D3(BJ)": 3.83, "CCSD(T)": 4.0}, "agreement": "They agree on its sign, and span 0.66 eV (17% of ωB97M-V's).", "of_which_eV": {"zero-point": -0.08, "spin–orbit": -0.03}}, {"dissociative ionisation": "e⁻ + V(OiPr) → V⁺ + OiPr + 2 e⁻", "eV": {"ωB97M-V": 10.4, "PBE0-D3(BJ)": 10.57, "r²SCAN-D4": 10.82, "B2GP-PLYP-D3(BJ)": 10.51, "CCSD(T)": 10.85}, "agreement": "They agree on its sign, and span 0.45 eV (4% of ωB97M-V's).", "of_which_eV": {"zero-point": -0.08, "spin–orbit": 0.0}, "dissociation_energy_of_V(OiPr)⁺_into_these_in_ωB97M-V_eV": 4.12}, {"dissociative ionisation": "e⁻ + V(OiPr) → V + OiPr⁺ (rearranged) + 2 e⁻", "eV": {"ωB97M-V": 9.34, "PBE0-D3(BJ)": 9.86, "r²SCAN-D4": 10.13, "B2GP-PLYP-D3(BJ)": 9.42, "CCSD(T)": 9.66}, "agreement": "They agree on its sign, and span 0.79 eV (8% of ωB97M-V's).", "of_which_eV": {"zero-point": -0.02, "spin–orbit": -0.03}, "dissociation_energy_of_V(OiPr)⁺_into_these_in_ωB97M-V_eV": 3.06}, {"dissociative attachment": "e⁻ + V(OiPr) → V⁻ + OiPr", "eV": {"ωB97M-V": 3.32, "PBE0-D3(BJ)": 3.41, "r²SCAN-D4": 3.53, "B2GP-PLYP-D3(BJ)": 3.5, "CCSD(T)": 3.62}, "agreement": "They agree on its sign, and span 0.30 eV (9% of ωB97M-V's).", "of_which_eV": {"zero-point": -0.08, "spin–orbit": 0.0}, "dissociation_energy_of_V(OiPr)⁻_into_these_in_ωB97M-V_eV": 4.12}, {"dissociative attachment": "e⁻ + V(OiPr) → V + OiPr⁻", "eV": {"ωB97M-V": 2.05, "PBE0-D3(BJ)": 2.58, "r²SCAN-D4": 2.77, "B2GP-PLYP-D3(BJ)": 2.05, "CCSD(T)": 2.17}, "agreement": "They agree on its sign, and span 0.72 eV (35% of ωB97M-V's).", "of_which_eV": {"zero-point": -0.13, "spin–orbit": -0.03}, "dissociation_energy_of_V(OiPr)⁻_into_these_in_ωB97M-V_eV": 2.85}, {"ion pair": "e⁻ + V(OiPr) → V⁺ + OiPr⁻ + e⁻", "eV": {"ωB97M-V": 8.68, "PBE0-D3(BJ)": 8.94, "r²SCAN-D4": 9.15, "B2GP-PLYP-D3(BJ)": 8.73, "CCSD(T)": 9.03}, "agreement": "They agree on its sign, and span 0.47 eV (5% of ωB97M-V's).", "of_which_eV": {"zero-point": -0.13, "spin–orbit": 0.0}}]}], "notes": ["In ωB97M-V the lowest dissociative ionisation here is e⁻ + V(OiPr) → V + OiPr⁺ (rearranged) + 2 e⁻, at 9.34 eV. It's the lowest in the other methods too.", "Of the thresholds given, the lowest whose ion keeps its own bonds is e⁻ + V(OiPr) → V⁺ + OiPr + 2 e⁻, at 10.40 eV.", "In ωB97M-V the lowest dissociative attachment here is e⁻ + V(OiPr) → V + OiPr⁻, at 2.05 eV. It's the lowest in the other methods too."]}, "structures": [{"species": "V(OiPr)", "spin": "quintet", "⟨S²⟩_in_ωB97M-V": 6.01, "spins_relaxed": ["singlet", "triplet", "quintet"], "electronic_energies_of_other_low_spins_over_this_one_eV": {"triplet": {"ωB97M-V": 0.29, "PBE0-D3(BJ)": 0.61, "r²SCAN-D4": 0.72, "B2GP-PLYP-D3(BJ)": 0.38, "note": "This is a mixture of spins (⟨S²⟩ is 2.68 in ωB97M-V), so the pure triplet's gap may differ much."}}, "starts_relaxed": {"by the learned potential": 38, "by DFT": 4}, "in_ωB97X-D3(BJ)": {"parts": [{"part": "V", "count": 1, "Hirshfeld_charge_e": 0.24, "Hirshfeld_spin": 3.93}, {"part": "OiPr", "count": 1, "distances_Å": {"V–O": 1.806}, "Hirshfeld_charge_e": -0.24, "Hirshfeld_spin": 0.07}], "zero_point_energy_eV": 2.666, "atoms_Å": "V 0.000 0.000 0.000; C -0.807 -3.224 0.370; C 0.517 -2.947 -0.335; C 1.698 -3.509 0.447; O 0.711 -1.568 -0.545; H -0.808 -2.768 1.365; H -0.973 -4.299 0.487; H -1.642 -2.810 -0.203; H 0.491 -3.428 -1.323; H 1.615 -4.594 0.558; H 2.633 -3.279 -0.067; H 1.733 -3.058 1.444"}}, {"species": "V(OiPr)⁺", "spin": "quartet", "⟨S²⟩_in_ωB97M-V": 3.78, "spins_relaxed": ["doublet", "quartet", "sextet"], "starts_relaxed": {"by the learned potential": 22, "by DFT": 4}, "in_ωB97X-D3(BJ)": {"parts": [{"part": "V", "count": 1, "Hirshfeld_charge_e": 0.94, "Hirshfeld_spin": 3.05}, {"part": "OiPr", "count": 1, "distances_Å": {"V–O": 1.692}, "Hirshfeld_charge_e": 0.06, "Hirshfeld_spin": -0.05}], "zero_point_energy_eV": 2.675, "atoms_Å": "V 0.000 0.000 0.000; C -1.429 -3.493 0.675; C -0.123 -3.132 -0.003; C 1.109 -3.608 0.740; O -0.054 -1.687 -0.117; H -1.452 -3.108 1.698; H -1.528 -4.580 0.719; H -2.283 -3.098 0.121; H -0.112 -3.493 -1.035; H 1.106 -4.699 0.787; H 2.022 -3.292 0.232; H 1.114 -3.225 1.764"}}, {"species": "V(OiPr)⁻", "spin": "quartet", "⟨S²⟩_in_ωB97M-V": 3.81, "spins_relaxed": ["doublet", "quartet", "sextet"], "starts_relaxed": {"by the learned potential": 32, "by DFT": 6}, "in_ωB97X-D3(BJ)": {"parts": [{"part": "V", "count": 1, "Hirshfeld_charge_e": -0.56, "Hirshfeld_spin": 2.97}, {"part": "OiPr", "count": 1, "distances_Å": {"V–O": 1.874}, "Hirshfeld_charge_e": -0.44, "Hirshfeld_spin": 0.04}], "zero_point_energy_eV": 2.643, "atoms_Å": "V 0.000 0.000 0.000; C -1.356 -3.422 1.527; C -0.127 -2.871 0.802; C 1.134 -3.642 1.195; O 0.032 -1.519 1.097; H -1.231 -3.295 2.607; H -1.509 -4.486 1.310; H -2.245 -2.865 1.220; H -0.285 -3.018 -0.282; H 1.040 -4.712 0.971; H 1.995 -3.241 0.656; H 1.318 -3.521 2.268"}}], "notes_on_the_results": {"doubts": ["ωB97M-V is 0.45 eV from CCSD(T) for e⁻ + V(OiPr) → V⁺ + OiPr + 2 e⁻, so the main value is unsure.", "The methods disagree on the spin of V: the sextet is lower in PBE0-D3(BJ) and r²SCAN-D4, by up to 0.53 eV. The relaxed V is taken as the quartet in every method."]}, "run_times": ["search over shapes, conformers and spins, with the learned potential OrbMol-v2 (12 atoms): 31 s on 4 vCPUs (AMD EPYC).", "ωB97X-D3(BJ) relaxations of a neutral species, with its vibrations, and its single points in four functionals and with spin–orbit coupling, and its ions at that structure, its Hartree–Fock orbitals and its dipole in small fields, in PySCF, 3 runs (1 to 12 atoms): 111 to 3,174 s each on 4 vCPUs (AMD EPYC).", "CCSD(T) in a quadruple-zeta basis, in PySCF, 6 runs (12 atoms): 1,091 to 2,353 s each on 16 vCPUs (AMD EPYC).", "search over the ions' shapes, conformers and spins, with the learned potential OrbMol-v2, 2 runs (11 to 12 atoms): 44 to 86 s each on 4 vCPUs (AMD EPYC).", "ωB97X-D3(BJ) relaxations of a cation, with its vibrations, and its single points in four functionals and with spin–orbit coupling, in PySCF, 3 runs (1 to 12 atoms): 34 to 1,439 s each on 4 vCPUs (AMD EPYC).", "ωB97X-D3(BJ) relaxations of an anion, with its vibrations, and its single points in four functionals and with spin–orbit coupling, in PySCF, 3 runs (1 to 12 atoms): 76 to 2,345 s each on 4 vCPUs (AMD EPYC).", "CCSD(T) in a quadruple-zeta basis, in PySCF, 3 runs (1 atoms): 12 to 30 s each on 4 vCPUs (AMD EPYC).", "CCSD(T) in a quadruple-zeta basis, in PySCF, 3 runs (11 atoms): 56 to 615 s each on 8 vCPUs (AMD EPYC)."]}